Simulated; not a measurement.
{"formula": "CaCr6Ge6", "space_group": "Amm2", "property": "electric field gradients and quadrupole couplings", "method": {"name": "r²SCAN", "program": "dft", "known_error": "In our tests on 74 crystals, none a known magnet or with a U, 83 quadrupole couplings lay typically 10% from the measured ones, but small ones can be far off, and in four salts with nearly degenerate d orbitals Fe's Mössbauer splittings were mostly 1.6 to 3 times too large."}, "notes": ["The gradients are for atoms at rest. Vzz is the tensor's principal value of largest size. A coupling is the size of eQVzz/h, for the isotope's tabulated quadrupole moment Q (Stone, IAEA, INDC(NDS)-0833, 2021). A site's number counts its element's sites in the structure's order.", "The gradients are those of the magnetic state, whose order, uneven filling of the orbitals or slight distortion can give a site a gradient or an asymmetry that the structure's symmetry forbids. Where it makes a site's atoms differ, the largest is given. An NQR line leaves out the hyperfine field of that order, which would split it.", "The remaining notes are on the crystal's structure and ground state.", "r²SCAN can give a metal moments that are too large, or that the real one lacks, and can choose the wrong order.", "r²SCAN's large moments on Cr made several metals' volumes over 5% too large in our tests."], "caution": "Some of these results are doubtful; see the notes after them.", "structure": {"cell": {"a": 8.266, "b": 9.478, "c": 5.316}, "sites": [["Ca", "2a", 0, 0, 0], ["Cr", "4c", 0.2542, 0, 0.4794], ["Cr", "8f", 0.2513, 0.2434, 0.2604], ["Ge", "4c", 0.3471, 0, 0.9808], ["Ge", "4d", 0, 0.164, 0.5059], ["Ge", "4e", 0.5, 0.1678, 0.515]], "relaxed_in": "r²SCAN", "starting_structure": "a guess, made by putting other elements into a structure that a learned potential had relaxed, and scaling its cell"}, "values": {"sites": {"Ca": {"Vzz_1e21_V_per_m2": 0.42, "asymmetry": 0.32, "Vzz_axis": "along b (towards a neighbouring Ge)", "isotope": "43Ca", "quadrupole_coupling_size_MHz": 0.413, "highest_NQR_line_MHz": 0.088}, "Cr1": {"Vzz_1e21_V_per_m2": -2.91, "asymmetry": 0.33, "isotope": "53Cr", "quadrupole_coupling_size_MHz": 10.6, "highest_NQR_line_MHz": 5.38}, "Cr2": {"Vzz_1e21_V_per_m2": -3.12, "asymmetry": 0.12, "isotope": "53Cr", "quadrupole_coupling_size_MHz": 11.3, "highest_NQR_line_MHz": 5.67}, "Ge1": {"Vzz_1e21_V_per_m2": -3.62, "asymmetry": 0.89, "isotope": "73Ge", "quadrupole_coupling_size_MHz": 17.2, "highest_NQR_line_MHz": 2.67}, "Ge2": {"Vzz_1e21_V_per_m2": -10.7, "asymmetry": 0.46, "isotope": "73Ge", "quadrupole_coupling_size_MHz": 50.8, "highest_NQR_line_MHz": 8.32}, "Ge3": {"Vzz_1e21_V_per_m2": -14.6, "asymmetry": 0.19, "isotope": "73Ge", "quadrupole_coupling_size_MHz": 69.2, "highest_NQR_line_MHz": 11.5}}}, "ground_state": {"method": "r²SCAN", "program": "dft", "energy_above_hull_meV_per_atom": 0, "magnetic_order": "antiferromagnetic"}, "notes_on_the_results": {"notes": ["At Cr1, Cr2, Ge1, Ge2 and Ge3, a coarser mesh of k-points may change the gradient by up to a quarter, or by 0.04 × 10²¹ V/m² where it is small.", "Where the asymmetry is near 1, Vzz's sign and axis say little.", "The remaining notes are on the crystal's structure and ground state.", "The crystal's relaxation began in space group P6/mmm with 13 atoms in the primitive cell, and didn't keep that symmetry.", "A non-collinear magnetic order, of which none was calculated, is likely to be lower."]}, "run_times": {"this_property": ["r²SCAN single point with electric field gradients, 2 runs (26 atoms, spin-polarised): 57 s (144 k-points) and 1.7 min (240 k-points) on 16 vCPUs (AMD EPYC)."]}}